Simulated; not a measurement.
{"series": "Exchange of X in ZnX2 with H2S, in the gas", "what_changes": "the ligand X", "about": "These values are gathered from the members' own records, and the series may have further members that aren't given here. A pair of members is compared in the methods that have both. The methods disagree on it if two put it in opposite orders, each by more than any stated margin, and it's otherwise too close to tell if one is within that margin. Signs are counted likewise. A percentage is null where the mean size is within the margin. Agreement between methods doesn't show that they're right.", "quantities": [{"quantity": "the reaction's enthalpy at 298 K, in kJ/mol", "methods_and_checks": ["Single points, in Gaussian bases, on PBE0-D3(BJ) structures, with shared vibrational and spin–orbit terms. CCSD(T) is in a triple-zeta basis, with MP2's correction to quadruple zeta. A member may never have been made. The check that follows covers only the members that are marked as within it. On 30 measured exchange enthalpies (nearly all the mean, per ligand, of replacing all of a centre's halides, methyls or hydrides with HF or water), ωB97M-V is off by a mean of 5 kJ/mol (11%), and passes the marks that were set beforehand."], "members": [{"member": "ZnH2 (X = H)", "ωB97M-V": -80.0, "PBE0-D3(BJ)": -83.9, "r²SCAN-D4": -88.5, "ωB97M(2)": -82.5, "CCSD(T)": -85.2}, {"member": "ZnMe2 (X = Me)", "ωB97M-V": -109.5, "PBE0-D3(BJ)": -113.1, "r²SCAN-D4": -114.4, "ωB97M(2)": -109.7, "CCSD(T)": -107.1}, {"member": "ZnEt2 (X = Et)", "ωB97M-V": -122.9, "PBE0-D3(BJ)": -126.1, "r²SCAN-D4": -126.8, "ωB97M(2)": -122.4, "CCSD(T)": -118.0}, {"member": "ZnF2 (X = F)", "ωB97M-V": -33.1, "PBE0-D3(BJ)": -40.2, "r²SCAN-D4": -32.6, "ωB97M(2)": -33.1, "CCSD(T)": -36.5}, {"member": "ZnCl2 (X = Cl)", "ωB97M-V": 30.8, "PBE0-D3(BJ)": 28.0, "r²SCAN-D4": 28.8, "ωB97M(2)": 29.3, "CCSD(T)": 28.5}, {"member": "ZnBr2 (X = Br)", "ωB97M-V": 46.4, "PBE0-D3(BJ)": 45.0, "r²SCAN-D4": 43.8, "ωB97M(2)": 49.2, "CCSD(T)": 45.9}, {"member": "ZnI2 (X = I)", "ωB97M-V": 55.3, "PBE0-D3(BJ)": 55.6, "r²SCAN-D4": 53.0, "ωB97M(2)": 59.2, "CCSD(T)": 53.7}, {"member": "Zn(NMe2)2 (X = NMe2, dimethylamido)", "ωB97M-V": -82.6, "PBE0-D3(BJ)": -86.2, "r²SCAN-D4": -81.9, "ωB97M(2)": -78.8, "CCSD(T)": -73.0}, {"member": "Zn(NEtMe)2 (X = NEtMe, ethylmethylamido)", "ωB97M-V": -77.9, "PBE0-D3(BJ)": -81.7, "r²SCAN-D4": -76.7, "ωB97M(2)": -74.3, "CCSD(T)": -67.0}, {"member": "Zn(NEt2)2 (X = NEt2, diethylamido)", "ωB97M-V": -72.4, "PBE0-D3(BJ)": -76.8, "r²SCAN-D4": -71.4, "ωB97M(2)": -69.4, "CCSD(T)": -61.0}, {"member": "Zn(OMe)2 (X = OMe, methoxo)", "ωB97M-V": -64.3, "PBE0-D3(BJ)": -68.9, "r²SCAN-D4": -61.8, "ωB97M(2)": -60.9, "CCSD(T)": -58.6}, {"member": "Zn(OEt)2 (X = OEt, ethoxo)", "ωB97M-V": -59.4, "PBE0-D3(BJ)": -63.6, "r²SCAN-D4": -56.1, "ωB97M(2)": -56.0, "CCSD(T)": -52.1}, {"member": "Zn(OiPr)2 (X = OiPr, isopropoxo)", "ωB97M-V": -56.1, "PBE0-D3(BJ)": -60.4, "r²SCAN-D4": -52.5, "ωB97M(2)": -52.0, "CCSD(T)": -46.8}, {"member": "Zn(OtBu)2 (X = OtBu, tert-butoxo)", "ωB97M-V": -55.9, "PBE0-D3(BJ)": -60.7, "r²SCAN-D4": -52.8, "ωB97M(2)": -51.2, "CCSD(T)": -45.4}], "agreement": {"margin": 4.0, "all methods": {"on_each_member's_sign": {"agree": 14, "disagree": 0}, "on_each_pair's_order": {"agree": 85, "disagree": 0, "too_close_to_tell": 6}}, "PBE0-D3(BJ) against ωB97M-V": {"on_each_member's_sign": {"agree": 14, "disagree": 0}, "on_each_pair's_order": {"agree": 86, "disagree": 0, "too_close_to_tell": 5}, "mean_difference": -3.67, "mean_absolute_difference_as_percent_of_the_mean_size": 5.5, "mean_absolute_difference_in_changes_between_members_as_percent_of_their_mean_size": 3.0}, "r²SCAN-D4 against ωB97M-V": {"on_each_member's_sign": {"agree": 14, "disagree": 0}, "on_each_pair's_order": {"agree": 86, "disagree": 0, "too_close_to_tell": 5}, "mean_difference": -0.593, "mean_absolute_difference_as_percent_of_the_mean_size": 4.2, "mean_absolute_difference_in_changes_between_members_as_percent_of_their_mean_size": 6.7}, "ωB97M(2) against ωB97M-V": {"on_each_member's_sign": {"agree": 14, "disagree": 0}, "on_each_pair's_order": {"agree": 86, "disagree": 0, "too_close_to_tell": 5}, "mean_difference": 2.07, "mean_absolute_difference_as_percent_of_the_mean_size": 4.0, "mean_absolute_difference_in_changes_between_members_as_percent_of_their_mean_size": 4.3}, "CCSD(T) against ωB97M-V": {"on_each_member's_sign": {"agree": 14, "disagree": 0}, "on_each_pair's_order": {"agree": 85, "disagree": 0, "too_close_to_tell": 6}, "mean_difference": 4.21, "mean_absolute_difference_as_percent_of_the_mean_size": 9.0, "mean_absolute_difference_in_changes_between_members_as_percent_of_their_mean_size": 11.4}}}, {"quantity": "the saddle point's enthalpy over the separate reactants at 298 K, in kJ/mol", "methods_and_checks": ["Single points, in Gaussian bases, on PBE0-D3(BJ) structures, with shared vibrational and spin–orbit terms. CCSD(T) is in a triple-zeta basis, with MP2's correction to quadruple zeta. A member may never have been made. The check that follows covers only the members that are marked as within it. A check on 9 measured activation energies (of β-hydride elimination from alkyls of B, Al and Ga, and of the decay of SiH4, Si2H6 and GeH4) missed its marks, as only 5 gave a saddle in PBE0. With ωB97M-V added for such saddles, 9 of the same cases give one, and ωB97M-V is off by a mean of 10 kJ/mol (6.3%), and most on Si2H6, whose saddle lies under its products. Its changes between like molecules are 83% off, and too few are clear for a verdict. Any complex of the two reactants isn't calculated here. Where a Lewis acid meets a base such as NH3 or H2O, the barrier from their complex can be higher by 100 kJ/mol or more."], "members": [{"member": "ZnH2 (X = H)", "ωB97M-V": 68.0, "PBE0-D3(BJ)": 45.1, "r²SCAN-D4": 37.9, "ωB97M(2)": 68.6, "CCSD(T)": 61.0}, {"member": "ZnMe2 (X = Me)", "ωB97M-V": 84.1, "PBE0-D3(BJ)": 62.5, "r²SCAN-D4": 57.3, "ωB97M(2)": 86.1, "CCSD(T)": 80.3}, {"member": "ZnEt2 (X = Et)", "ωB97M-V": 73.0, "PBE0-D3(BJ)": 51.5, "r²SCAN-D4": 45.6, "ωB97M(2)": 74.8, "CCSD(T)": 69.6}, {"member": "ZnF2 (X = F)", "note": "The saddle lies below the separate reactants, which first bind to each other.", "ωB97M-V": -11.6, "PBE0-D3(BJ)": -24.3, "r²SCAN-D4": -28.1, "ωB97M(2)": -9.5, "CCSD(T)": -15.5}, {"member": "ZnCl2 (X = Cl)", "ωB97M-V": 35.0, "PBE0-D3(BJ)": 15.4, "r²SCAN-D4": 10.8, "ωB97M(2)": 36.6, "CCSD(T)": 30.9}, {"member": "ZnBr2 (X = Br)", "note": "In enthalpy the saddle lies below the separate products, so parting those takes more than this barrier.", "ωB97M-V": 45.1, "PBE0-D3(BJ)": 26.2, "r²SCAN-D4": 22.0, "ωB97M(2)": 48.3, "CCSD(T)": 41.5}, {"member": "ZnI2 (X = I)", "ωB97M-V": 57.9, "PBE0-D3(BJ)": 39.7, "r²SCAN-D4": 36.4, "ωB97M(2)": 61.3, "CCSD(T)": 53.2}, {"member": "Zn(NMe2)2 (X = NMe2, dimethylamido)", "note": "The saddle lies below the separate reactants, which first bind to each other.", "ωB97M-V": -10.8, "PBE0-D3(BJ)": -23.6, "r²SCAN-D4": -25.4, "ωB97M(2)": -10.8, "CCSD(T)": -13.6}, {"member": "Zn(NEtMe)2 (X = NEtMe, ethylmethylamido)", "note": "The saddle lies below the separate reactants, which first bind to each other.", "ωB97M-V": -11.6, "PBE0-D3(BJ)": -23.8, "r²SCAN-D4": -24.7, "ωB97M(2)": -11.4, "CCSD(T)": -14.0}, {"member": "Zn(NEt2)2 (X = NEt2, diethylamido)", "note": "The saddle lies below the separate reactants, which first bind to each other.", "ωB97M-V": -1.9, "PBE0-D3(BJ)": -15.3, "r²SCAN-D4": -15.0, "ωB97M(2)": -2.4, "CCSD(T)": -5.3}, {"member": "Zn(OMe)2 (X = OMe, methoxo)", "note": "The saddle lies below the separate reactants, which first bind to each other.", "ωB97M-V": -18.5, "PBE0-D3(BJ)": -32.0, "r²SCAN-D4": -33.9, "ωB97M(2)": -17.3, "CCSD(T)": -20.9}, {"member": "Zn(OEt)2 (X = OEt, ethoxo)", "note": "The saddle lies below the separate reactants, which first bind to each other.", "ωB97M-V": -16.4, "PBE0-D3(BJ)": -29.6, "r²SCAN-D4": -30.6, "ωB97M(2)": -15.6, "CCSD(T)": -18.4}, {"member": "Zn(OiPr)2 (X = OiPr, isopropoxo)", "note": "The saddle lies below the separate reactants, which first bind to each other.", "ωB97M-V": -14.7, "PBE0-D3(BJ)": -27.7, "r²SCAN-D4": -28.1, "ωB97M(2)": -13.3, "CCSD(T)": -16.3}, {"member": "Zn(OtBu)2 (X = OtBu, tert-butoxo)", "note": "The saddle lies below the separate reactants, which first bind to each other.", "ωB97M-V": -15.4, "PBE0-D3(BJ)": -28.5, "r²SCAN-D4": -28.5, "ωB97M(2)": -13.8, "CCSD(T)": -16.3}], "agreement": {"margin": 4.0, "all methods": {"on_each_member's_sign": {"agree": 13, "disagree": 0, "too_close_to_tell": 1}, "on_each_pair's_order": {"agree": 74, "disagree": 0, "too_close_to_tell": 17}}, "PBE0-D3(BJ) against ωB97M-V": {"on_each_member's_sign": {"agree": 13, "disagree": 0, "too_close_to_tell": 1}, "on_each_pair's_order": {"agree": 77, "disagree": 0, "too_close_to_tell": 14}, "mean_difference": -16.2, "mean_absolute_difference_as_percent_of_the_mean_size": 48.8, "mean_absolute_difference_in_changes_between_members_as_percent_of_their_mean_size": 10.1}, "r²SCAN-D4 against ωB97M-V": {"on_each_member's_sign": {"agree": 13, "disagree": 0, "too_close_to_tell": 1}, "on_each_pair's_order": {"agree": 74, "disagree": 0, "too_close_to_tell": 17}, "mean_difference": -19.0, "mean_absolute_difference_as_percent_of_the_mean_size": 57.4, "mean_absolute_difference_in_changes_between_members_as_percent_of_their_mean_size": 16.1}, "ωB97M(2) against ωB97M-V": {"on_each_member's_sign": {"agree": 13, "disagree": 0, "too_close_to_tell": 1}, "on_each_pair's_order": {"agree": 76, "disagree": 0, "too_close_to_tell": 15}, "mean_difference": 1.39, "mean_absolute_difference_as_percent_of_the_mean_size": 4.4, "mean_absolute_difference_in_changes_between_members_as_percent_of_their_mean_size": 3.0}, "CCSD(T) against ωB97M-V": {"on_each_member's_sign": {"agree": 13, "disagree": 0, "too_close_to_tell": 1}, "on_each_pair's_order": {"agree": 75, "disagree": 0, "too_close_to_tell": 16}, "mean_difference": -3.29, "mean_absolute_difference_as_percent_of_the_mean_size": 9.9, "mean_absolute_difference_in_changes_between_members_as_percent_of_their_mean_size": 3.8}}}]}